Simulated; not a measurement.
{"formula": "La3Pd3Al8", "space_group": "Immm", "property": "orbital make-up of the electronic states", "method": {"name": "r²SCAN, with Löwdin's projections of the states", "program": "our DFT code", "known_error": "In our tests on 61 crystals, our DFT code and VASP agreed within 0.05 eV on a centre and 1 point on a share nine times in ten, but another choice of orbitals often changes a share by 10 to 60% of itself, and typically moves a centre by 0.1 eV, or by 0.3 for an early metal's d and 0.7 for a metal's p."}, "notes": ["Our DFT code projects the states on free atoms' orbitals, made orthogonal by Löwdin's method, and our own script averages over energy, so counts and shares are approximate.", "A shell's centre is the mean energy of the middle 80% of its filled states, over all its element's atoms, and its marks are the means around their 10% and 90% points. Its count includes its share of the bonds, so a formally empty shell has one too.", "Energies are from the Fermi level, and states are counted down to −12 eV, or −17 for La 5d and Al 3p. A shell may have gaps between its marks, so its centre is a mean and needn't be a level. Weight in a distant band can pull a mark far out, and the centre too.", "Densities of states are of both spins, and are converged to about 5%, except beside narrow peaks and in dips. Those at the Fermi level are averaged over about 0.1 eV, so beside a steep edge they take in its tail.", "The rest of the states lies in shells that aren't named, such as most elements' outer s, or in no orbital, as between the atoms. Most metals' empty p shells aren't projected on, so their neighbours' counts and shares take in part of that weight.", "The d shell of La is wide enough to take in part of the neighbours' states, so its weight in the filled states and at the Fermi level can be too high.", "The f shell of La is empty in the free atom, so its count is mixed in from other states, and its weight in the filled states and at the Fermi level depends much on the projection."], "structure": {"cell": {"a": 4.438, "b": 10.199, "c": 12.549}, "sites": [["La", "2a", 0, 0, 0], ["La", "4i", 0, 0, 0.3158], ["Pd", "2d", 0.5, 0, 0.5], ["Pd", "4h", 0, 0.22, 0.5], ["Al", "8l", 0, 0.2815, 0.1181], ["Al", "8l", 0, 0.361, 0.3322]], "relaxed_in": "r²SCAN", "starting_structure": "a calculated one from the Alexandria database"}, "values": {"filled_shells": {"La 5d": {"electrons_per_atom": 2.2, "centre_eV": -2.33, "lower_mark_eV": -6.0, "upper_mark_eV": -0.3}, "La 4f": {"electrons_per_atom": 0.2, "centre_eV": -1.78, "lower_mark_eV": -4.4, "upper_mark_eV": -0.3}, "Pd 4d": {"electrons_per_atom": 9.3, "centre_eV": -3.65, "lower_mark_eV": -5.0, "upper_mark_eV": -2.3}, "Al 3p": {"electrons_per_atom": 2.1, "centre_eV": -2.79, "lower_mark_eV": -6.6, "upper_mark_eV": -0.6}}, "states_at_the_fermi_level_per_eV_per_atom": 0.39, "mean_states_per_eV_per_atom_in_ranges_from_the_fermi_level": {"−1.5 to 0 eV": 0.54, "−0.3 to 0 eV": 0.39, "0 to 0.3 eV": 0.44, "0 to 1.5 eV": 0.43}, "shares_at_the_fermi_level_percent": {"La 5d": 43, "Al 3p": 33, "Pd 4d": 7, "La 4f": 3, "the rest": 14}, "states_at_the_fermi_level_per_eV_per_atom_of_its_element": {"La 5d": 0.78, "La 4f": 0.05, "Pd 4d": 0.13, "Al 3p": 0.23}}, "ground_state": {"method": "r²SCAN", "program": "our DFT code", "energy_above_hull_meV_per_atom": 68, "magnetic_order": "none"}, "notes_on_the_results": {"notes": ["Within 1.5 eV of the Fermi level the density of states, per eV and atom and averaged over about 0.1 eV, is highest (0.68) at −0.85 eV. Within 1.5 eV of the Fermi level it is lowest (0.29) at +0.40 eV."]}, "run_times": {"this_property": ["Our DFT code, r²SCAN single point with density of states (14 atoms, 9×9×9 k-mesh, 16×16×16 k-mesh for the density of states): 81 s on 16 vCPUs (AMD EPYC)."]}}